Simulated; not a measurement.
{"material": "amorphous Ho₀.₆Dy₀.₄O₁.₅ on GaN", "family": "amorphous insulators on GaN and silicon carbide", "design": {"channel": "GaN", "host": "Ho", "guest": "Dy", "share": 0.4, "nitrogen": 0}, "what": "one periodic stack of amorphous Ho₀.₆Dy₀.₄O₁.₅ and GaN(0001), with two interfaces", "formula": "Dy16Ga120Ho24H18N120O69", "method": "Quenched from the melt with the learned potential PET-MAD, and partly relaxed in r²SCAN (our DFT code) with the channel's inner planes held. The barriers use this stack's line-up, HSE06 edges for the channel, and dielectric-dependent PBE0 edges for the vibrating glass. The channel is two mirrored halves, whose backs are capped with hydrogen and face each other across a gap.", "check_against_measurements": {"summary": "Barriers for holes were compared with 18 photoemission values from three groups, mostly of simple oxides on GaN. A change of insulator within one group's values was 0.63 eV off, against 1.03 eV for predicting no change, but among the metal oxides alone it was hardly better than predicting no change. Barriers for electrons failed the same check (1.6 eV off, no better than no change), and oxynitrides, the interface's own dipole and the other properties are unchecked.", "properties": {"barrier for holes": {"bar": "missed, with an error in a change of 0.63 eV, where 0.5 was allowed and predicting no change gives 1.03", "least_change_taken_as_resolved": "0.65 eV"}}, "failed": {"barrier for electrons": "an error in a change of 1.63 eV, against a bar of 0.50 and 1.60 for predicting no change"}}, "known_limit": "Against 12 measured cases on GaN and SiC, ten of this method's conduction edges were within about 0.8 eV, as often high as low. MgO's was about 3 eV too low, and that of an oxide of Al and Ti 1.5 eV too high. So a change in the barrier for electrons between insulators was no better than predicting none. Where our DFT code holds a lanthanide's 4f shell in the core, it uses pslibrary's PAW files with an added f projector. That projector was set by agreement with VASP, so a repeat in VASP isn't wholly independent.", "caveats": ["The learned potential treated Dy as Y. DFT has Dy with its 4f shell in the core, so the edges leave out any 4f levels.", "The learned potential treated Ho as Y. DFT has Ho with its 4f shell in the core, so the edges leave out any 4f levels.", "By our own rule, a cell is partly crystallised if its cations' strongest Bragg peak is over half a perfect crystal's. Glassy ones have 0.15 to 0.4 of it, and some lie between.", "The hybrid's gaps of these glasses can miss those of real films by about 2 eV either way. Silica's is 9.9 eV against a measured 8.9 (Afanas'ev and Stesmans, 2000), and MgO's barriers on GaN are 2.3 eV for holes and 0.1 for electrons, against a measured 1.2 and 2.8 (Supardan and colleagues, 2019)."], "quench_ps": 13.8, "partly_crystallised": false, "strongest_bragg_peak_of_the_cations": 0.476, "barriers_ev": {"electrons": 0.959, "holes": 1.259}, "r2scan_gap_at_one_k_point_ev": 2.363, "largest_force_left_ev_angstrom": 0.051, "structure_from_learned_potential": {"lattice_angstrom": [[9.567, 5.524, 0.0], [-9.567, 5.524, 0.0], [0.0, 0.0, 45.612]], "sites_fractional": [["Ga", 0.0027, 0.497, 0.6178], ["Ga", 0.1681, 0.8307, 0.6155], ["Ga", 0.0064, 0.9963, 0.6152], ["Ga", 0.1675, 0.3314, 0.6162], ["Ga", 0.3339, 0.6669, 0.6154], ["Ga", 0.3373, 0.1732, 0.6148], ["Ga", 0.5061, 0.5082, 0.6167], ["Ga", 0.6742, 0.8363, 0.6157], ["Ga", 0.5018, 0.0022, 0.6066], ["Ga", 0.6659, 0.3385, 0.6181], ["Ga", 0.8394, 0.6664, 0.6149], ["Ga", 0.8369, 0.1658, 0.6141], ["N", 0.1672, 0.6645, 0.6013], ["N", 0.3341, 0.002, 0.6009], ["N", 0.169, 0.1672, 0.6008], ["N", 0.3354, 0.5002, 0.602], ["N", 0.5037, 0.8347, 0.6011], ["N", 0.5038, 0.3395, 0.6014], ["N", 0.6726, 0.6699, 0.601], ["N", 0.8394, 0.0002, 0.6009], ["N", 0.6691, 0.1713, 0.6016], ["N", 0.8355, 0.4961, 0.6021], ["N", 0.0044, 0.8319, 0.6002], ["N", 0.0024, 0.3336, 0.6012], ["Ga", 0.166, 0.6657, 0.5587], ["Ga", 0.3308, 0.0, 0.5574], ["Ga", 0.1664, 0.167, 0.5584], ["Ga", 0.3336, 0.4992, 0.5589], ["Ga", 0.5004, 0.8311, 0.5574], ["Ga", 0.5012, 0.3349, 0.5588], ["Ga", 0.6674, 0.6665, 0.5585], ["Ga", 0.8344, 0.9996, 0.5583], ["Ga", 0.6693, 0.1702, 0.5576], ["Ga", 0.8341, 0.4993, 0.5591], ["Ga", 0.0001, 0.8331, 0.558], ["Ga", 0.0013, 0.3346, 0.5586], ["N", 0.0, 0.5, 0.5442], ["N", 0.1667, 0.8333, 0.5442], ["N", 0.0, 0.0, 0.5442], ["N", 0.1667, 0.3333, 0.5442], ["N", 0.3333, 0.6667, 0.5442], ["N", 0.3333, 0.1667, 0.5442], ["N", 0.5, 0.5, 0.5442], ["N", 0.6667, 0.8333, 0.5442], ["N", 0.5, 0.0, 0.5442], ["N", 0.6667, 0.3333, 0.5442], ["N", 0.8333, 0.6667, 0.5442], ["N", 0.8333, 0.1667, 0.5442], ["Ga", 0.0, 0.5, 0.5012], ["Ga", 0.1667, 0.8333, 0.5012], ["Ga", 0.0, 0.0, 0.5012], ["Ga", 0.1667, 0.3333, 0.5012], ["Ga", 0.3333, 0.6667, 0.5012], ["Ga", 0.3333, 0.1667, 0.5012], ["Ga", 0.5, 0.5, 0.5012], ["Ga", 0.6667, 0.8333, 0.5012], ["Ga", 0.5, 0.0, 0.5012], ["Ga", 0.6667, 0.3333, 0.5012], ["Ga", 0.8333, 0.6667, 0.5012], ["Ga", 0.8333, 0.1667, 0.5012], ["N", 0.1667, 0.6667, 0.4872], ["N", 0.3333, 1.0, 0.4872], ["N", 0.1667, 0.1667, 0.4872], ["N", 0.3333, 0.5, 0.4872], ["N", 0.5, 0.8333, 0.4872], ["N", 0.5, 0.3333, 0.4872], ["N", 0.6667, 0.6667, 0.4872], ["N", 0.8333, 1.0, 0.4872], ["N", 0.6667, 0.1667, 0.4872], ["N", 0.8333, 0.5, 0.4872], ["N", 0.0, 0.8333, 0.4872], ["N", 1.0, 0.3333, 0.4872], ["Ga", 0.1667, 0.6667, 0.4443], ["Ga", 0.3333, 1.0, 0.4443], ["Ga", 0.1667, 0.1667, 0.4443], ["Ga", 0.3333, 0.5, 0.4443], ["Ga", 0.5, 0.8333, 0.4443], ["Ga", 0.5, 0.3333, 0.4443], ["Ga", 0.6667, 0.6667, 0.4443], ["Ga", 0.8333, 1.0, 0.4443], ["Ga", 0.6667, 0.1667, 0.4443], ["Ga", 0.8333, 0.5, 0.4443], ["Ga", 0.0, 0.8333, 0.4443], ["Ga", 1.0, 0.3333, 0.4443], ["N", 0.0, 0.5, 0.4303], ["N", 0.1667, 0.8333, 0.4303], ["N", 0.0, 0.0, 0.4303], ["N", 0.1667, 0.3333, 0.4303], ["N", 0.3333, 0.6667, 0.4303], ["N", 0.3333, 0.1667, 0.4303], ["N", 0.5, 0.5, 0.4303], ["N", 0.6667, 0.8333, 0.4303], ["N", 0.5, 0.0, 0.4303], ["N", 0.6667, 0.3333, 0.4303], ["N", 0.8333, 0.6667, 0.4303], ["N", 0.8333, 0.1667, 0.4303], ["Ga", 0.0, 0.5, 0.3874], ["Ga", 0.1667, 0.8333, 0.3874], ["Ga", 0.0, 0.0, 0.3874], ["Ga", 0.1667, 0.3333, 0.3874], ["Ga", 0.3333, 0.6667, 0.3874], ["Ga", 0.3333, 0.1667, 0.3874], ["Ga", 0.5, 0.5, 0.3874], ["Ga", 0.6667, 0.8333, 0.3874], ["Ga", 0.5, 0.0, 0.3874], ["Ga", 0.6667, 0.3333, 0.3874], ["Ga", 0.8333, 0.6667, 0.3874], ["Ga", 0.8333, 0.1667, 0.3874], ["N", 0.1667, 0.6667, 0.3733], ["N", 0.3333, 1.0, 0.3733], ["N", 0.1667, 0.1667, 0.3733], ["N", 0.3333, 0.5, 0.3733], ["N", 0.5, 0.8333, 0.3733], ["N", 0.5, 0.3333, 0.3733], ["N", 0.6667, 0.6667, 0.3733], ["N", 0.8333, 1.0, 0.3733], ["N", 0.6667, 0.1667, 0.3733], ["N", 0.8333, 0.5, 0.3733], ["N", 0.0, 0.8333, 0.3733], ["N", 1.0, 0.3333, 0.3733], ["H", 0.3333, 1.0, 0.351], ["H", 0.1667, 0.1667, 0.351], ["H", 0.3333, 0.5, 0.351], ["H", 0.5, 0.8333, 0.351], ["H", 0.6667, 0.6667, 0.351], ["H", 0.6667, 0.1667, 0.351], ["H", 0.8333, 0.5, 0.351], ["H", 0.0, 0.8333, 0.351], ["H", 1.0, 0.3333, 0.351], ["Ga", 0.0013, 0.499, 0.0005], ["Ga", 0.1601, 0.8338, 0.9995], ["Ga", 0.9955, 0.9973, 0.9992], ["Ga", 0.1678, 0.3264, 0.9978], ["Ga", 0.3261, 0.6648, 0.9982], ["Ga", 0.3436, 0.1725, 0.9987], ["Ga", 0.4952, 0.5064, 0.0004], ["Ga", 0.6612, 0.8351, 0.9986], ["Ga", 0.4945, 0.9972, 0.9998], ["Ga", 0.6677, 0.3326, 0.0094], ["Ga", 0.8256, 0.6647, 0.9999], ["Ga", 0.8389, 0.1728, 0.9996], ["N", 0.1643, 0.6693, 0.0141], ["N", 0.3308, 0.0009, 0.0137], ["N", 0.1693, 0.1623, 0.013], ["N", 0.3263, 0.4984, 0.0137], ["N", 0.4943, 0.8305, 0.0136], ["N", 0.5034, 0.3409, 0.0147], ["N", 0.6631, 0.6704, 0.0142], ["N", 0.83, 0.0008, 0.0134], ["N", 0.6644, 0.1635, 0.0146], ["N", 0.8341, 0.5012, 0.0148], ["N", 0.9927, 0.8299, 0.0141], ["N", 0.0053, 0.3345, 0.0143], ["Ga", 0.1675, 0.6677, 0.0565], ["Ga", 0.3327, 1.0, 0.0564], ["Ga", 0.1667, 0.1662, 0.056], ["Ga", 0.3313, 0.4998, 0.0564], ["Ga", 0.4991, 0.832, 0.0563], ["Ga", 0.4979, 0.3341, 0.058], ["Ga", 0.6664, 0.6678, 0.0567], ["Ga", 0.8329, 0.9995, 0.0563], ["Ga", 0.6665, 0.1636, 0.0579], ["Ga", 0.8361, 0.5027, 0.058], ["Ga", 0.9996, 0.8335, 0.0566], ["Ga", 0.0015, 0.3335, 0.0566], ["N", 0.0, 0.5, 0.071], ["N", 0.1667, 0.8333, 0.071], ["N", 0.0, 0.0, 0.071], ["N", 0.1667, 0.3333, 0.071], ["N", 0.3333, 0.6667, 0.071], ["N", 0.3333, 0.1667, 0.071], ["N", 0.5, 0.5, 0.071], ["N", 0.6667, 0.8333, 0.071], ["N", 0.5, 0.0, 0.071], ["N", 0.6667, 0.3333, 0.071], ["N", 0.8333, 0.6667, 0.071], ["N", 0.8333, 0.1667, 0.071], ["Ga", 0.0, 0.5, 0.1139], ["Ga", 0.1667, 0.8333, 0.1139], ["Ga", 0.0, 0.0, 0.1139], ["Ga", 0.1667, 0.3333, 0.1139], ["Ga", 0.3333, 0.6667, 0.1139], ["Ga", 0.3333, 0.1667, 0.1139], ["Ga", 0.5, 0.5, 0.1139], ["Ga", 0.6667, 0.8333, 0.1139], ["Ga", 0.5, 0.0, 0.1139], ["Ga", 0.6667, 0.3333, 0.1139], ["Ga", 0.8333, 0.6667, 0.1139], ["Ga", 0.8333, 0.1667, 0.1139], ["N", 0.1667, 0.6667, 0.1279], ["N", 0.3333, 1.0, 0.1279], ["N", 0.1667, 0.1667, 0.1279], ["N", 0.3333, 0.5, 0.1279], ["N", 0.5, 0.8333, 0.1279], ["N", 0.5, 0.3333, 0.1279], ["N", 0.6667, 0.6667, 0.1279], ["N", 0.8333, 1.0, 0.1279], ["N", 0.6667, 0.1667, 0.1279], ["N", 0.8333, 0.5, 0.1279], ["N", 0.0, 0.8333, 0.1279], ["N", 1.0, 0.3333, 0.1279], ["Ga", 0.1667, 0.6667, 0.1708], ["Ga", 0.3333, 1.0, 0.1708], ["Ga", 0.1667, 0.1667, 0.1708], ["Ga", 0.3333, 0.5, 0.1708], ["Ga", 0.5, 0.8333, 0.1708], ["Ga", 0.5, 0.3333, 0.1708], ["Ga", 0.6667, 0.6667, 0.1708], ["Ga", 0.8333, 1.0, 0.1708], ["Ga", 0.6667, 0.1667, 0.1708], ["Ga", 0.8333, 0.5, 0.1708], ["Ga", 0.0, 0.8333, 0.1708], ["Ga", 1.0, 0.3333, 0.1708], ["N", 0.0, 0.5, 0.1849], ["N", 0.1667, 0.8333, 0.1849], ["N", 0.0, 0.0, 0.1849], ["N", 0.1667, 0.3333, 0.1849], ["N", 0.3333, 0.6667, 0.1849], ["N", 0.3333, 0.1667, 0.1849], ["N", 0.5, 0.5, 0.1849], ["N", 0.6667, 0.8333, 0.1849], ["N", 0.5, 0.0, 0.1849], ["N", 0.6667, 0.3333, 0.1849], ["N", 0.8333, 0.6667, 0.1849], ["N", 0.8333, 0.1667, 0.1849], ["Ga", 0.0, 0.5, 0.2278], ["Ga", 0.1667, 0.8333, 0.2278], ["Ga", 0.0, 0.0, 0.2278], ["Ga", 0.1667, 0.3333, 0.2278], ["Ga", 0.3333, 0.6667, 0.2278], ["Ga", 0.3333, 0.1667, 0.2278], ["Ga", 0.5, 0.5, 0.2278], ["Ga", 0.6667, 0.8333, 0.2278], ["Ga", 0.5, 0.0, 0.2278], ["Ga", 0.6667, 0.3333, 0.2278], ["Ga", 0.8333, 0.6667, 0.2278], ["Ga", 0.8333, 0.1667, 0.2278], ["N", 0.1667, 0.6667, 0.2418], ["N", 0.3333, 1.0, 0.2418], ["N", 0.1667, 0.1667, 0.2418], ["N", 0.3333, 0.5, 0.2418], ["N", 0.5, 0.8333, 0.2418], ["N", 0.5, 0.3333, 0.2418], ["N", 0.6667, 0.6667, 0.2418], ["N", 0.8333, 1.0, 0.2418], ["N", 0.6667, 0.1667, 0.2418], ["N", 0.8333, 0.5, 0.2418], ["N", 0.0, 0.8333, 0.2418], ["N", 1.0, 0.3333, 0.2418], ["H", 0.3333, 1.0, 0.2642], ["H", 0.1667, 0.1667, 0.2642], ["H", 0.3333, 0.5, 0.2642], ["H", 0.5, 0.8333, 0.2642], ["H", 0.6667, 0.6667, 0.2642], ["H", 0.6667, 0.1667, 0.2642], ["H", 0.8333, 0.5, 0.2642], ["H", 0.0, 0.8333, 0.2642], ["H", 1.0, 0.3333, 0.2642], ["O", 0.8012, 0.1614, 0.847], ["O", 0.3332, 0.1713, 0.838], ["Dy", 0.7671, 0.9635, 0.7456], ["Dy", 0.7402, 0.2338, 0.6849], ["O", 0.9541, 0.9714, 0.8404], ["Dy", 0.5119, 0.3826, 0.8072], ["O", 0.485, 0.5139, 0.9606], ["Ho", 0.774, 0.5296, 0.7469], ["O", 0.778, 0.4715, 0.9074], ["O", 0.7855, 0.9784, 0.9002], ["O", 0.883, 0.7082, 0.7168], ["Ho", 0.2465, 0.2402, 0.7431], ["O", 0.0783, 0.0599, 0.7158], ["O", 0.8714, 0.1623, 0.7162], ["O", 0.1783, 0.8337, 0.6555], ["O", 0.8414, 0.1992, 0.9607], ["O", 0.0267, 0.9909, 0.6553], ["O", 0.3458, 0.1814, 0.6548], ["O", 0.1457, 0.8368, 0.9592], ["Ho", 0.2066, 0.4467, 0.8022], ["O", 0.5003, 0.0089, 0.8337], ["O", 0.2782, 0.9893, 0.9001], ["O", 0.9026, 0.9294, 0.7764], ["O", 0.4754, 0.3297, 0.8962], ["O", 0.4928, 0.9933, 0.9597], ["Dy", 0.0173, 0.6672, 0.6829], ["O", 0.4499, 0.8172, 0.8977], ["Dy", 0.453, 0.1425, 0.8741], ["Dy", 0.9874, 0.6156, 0.8148], ["Ho", 0.3143, 0.8572, 0.9319], ["O", 0.8652, 0.6828, 0.8427], ["O", 0.0316, 0.7048, 0.7714], ["O", 0.0722, 0.2704, 0.7722], ["Dy", 0.2132, 0.0118, 0.6829], ["O", 0.858, 0.6663, 0.6548], ["O", 0.6452, 0.8032, 0.714], ["O", 0.558, 0.0434, 0.6998], ["Ho", 0.6848, 0.0485, 0.9359], ["Ho", 0.9325, 0.3328, 0.7477], ["O", 0.1454, 0.145, 0.8924], ["O", 0.6207, 0.773, 0.7728], ["Ho", 0.4729, 0.6012, 0.7423], ["Ho", 0.6836, 0.5443, 0.8708], ["O", 0.6089, 0.8105, 0.8328], ["Dy", 0.9884, 0.1346, 0.6786], ["Dy", 0.1887, 0.1097, 0.9367], ["O", 0.5286, 0.5303, 0.657], ["O", 0.9805, 0.3153, 0.8975], ["Dy", 0.9642, 0.6402, 0.9328], ["Ho", 0.806, 0.3235, 0.8805], ["Dy", 0.3126, 0.3484, 0.8704], ["Ho", 0.5848, 0.4224, 0.9371], ["Ho", 0.3219, 0.0086, 0.8071], ["Ho", 0.2215, 0.7161, 0.7458], ["Ho", 0.5027, 0.8475, 0.7953], ["Ho", 0.2115, 0.5061, 0.6843], ["Dy", 0.5167, 0.1142, 0.7427], ["O", 0.1423, 0.2828, 0.8367], ["Ho", 0.2541, 0.6641, 0.8703], ["O", 0.5231, 0.2087, 0.7866], ["Dy", 0.0631, 0.1065, 0.8041], ["O", 0.1701, 0.3001, 0.9576], ["O", 0.6499, 0.3314, 0.6588], ["O", 0.6495, 0.8409, 0.9574], ["O", 0.6781, 0.0635, 0.7728], ["O", 0.3706, 0.4084, 0.7773], ["O", 0.6717, 0.3478, 0.8454], ["O", 0.3102, 0.6594, 0.9574], ["O", 0.3431, 0.6777, 0.6553], ["O", 0.883, 0.4047, 0.7889], ["O", 0.1392, 0.6546, 0.9068], ["Dy", 0.7157, 0.6938, 0.6829], ["O", 0.0589, 0.5192, 0.7204], ["O", 0.9975, 0.5009, 0.9608], ["O", 0.4949, 0.4961, 0.8442], ["O", 0.3605, 0.686, 0.7156], ["O", 0.6733, 0.8391, 0.6556], ["O", 0.7955, 0.6379, 0.96], ["O", 0.1528, 0.319, 0.6568], ["O", 0.295, 0.5112, 0.8968], ["O", 0.9871, 0.9861, 0.959], ["O", 0.7307, 0.3217, 0.73], ["Ho", 0.5092, 0.8385, 0.6833], ["O", 0.3914, 0.2075, 0.9593], ["Ho", 0.6238, 0.9528, 0.866], ["Ho", 0.7062, 0.2154, 0.81], ["O", 0.3087, 0.4071, 0.7121], ["O", 0.6279, 0.1351, 0.8969], ["O", 0.1948, 0.0608, 0.7768], ["O", 0.8287, 0.1545, 0.654], ["Ho", 0.8163, 0.831, 0.9307], ["Dy", 0.9666, 0.1415, 0.8719], ["Dy", 0.0395, 0.8809, 0.7462], ["O", 0.0163, 0.4949, 0.6585], ["O", 0.3806, 0.1769, 0.7186], ["O", 0.6368, 0.6304, 0.9094], ["O", 0.1263, 0.5437, 0.8335], ["O", 0.3243, 0.6435, 0.7785], ["Ho", 0.1146, 0.4336, 0.9332], ["O", 0.9596, 0.801, 0.9048], ["Ho", 0.7622, 0.7712, 0.8103], ["O", 0.1778, 0.8235, 0.8365], ["Ho", 0.4773, 0.3532, 0.6846], ["Ho", 0.0787, 0.9012, 0.8677], ["Ho", 0.4685, 0.6548, 0.9284], ["O", 0.3749, 0.9186, 0.7686], ["O", 0.7047, 0.5629, 0.7889], ["O", 0.1742, 0.8427, 0.7155], ["O", 0.6031, 0.5191, 0.7196]]}, "structure_after_r2scan": {"lattice_angstrom": [[9.567, 5.524, 0.0], [-9.567, 5.524, 0.0], [0.0, 0.0, 45.612]], "sites_fractional": [["Ga", 0.0037, 0.4988, 0.6179], ["Ga", 0.1683, 0.8327, 0.6155], ["Ga", 0.0059, 0.998, 0.6156], ["Ga", 0.1681, 0.3334, 0.6163], ["Ga", 0.3346, 0.6685, 0.6158], ["Ga", 0.3376, 0.1747, 0.6151], ["Ga", 0.5063, 0.5087, 0.6168], ["Ga", 0.6738, 0.8372, 0.6158], ["Ga", 0.5019, 0.003, 0.6068], ["Ga", 0.6661, 0.339, 0.6183], ["Ga", 0.8395, 0.6673, 0.615], ["Ga", 0.8371, 0.1672, 0.6146], ["N", 0.168, 0.6666, 0.6014], ["N", 0.3344, 0.0036, 0.6011], ["N", 0.1691, 0.1686, 0.6011], ["N", 0.336, 0.5018, 0.6021], ["N", 0.5038, 0.8355, 0.601], ["N", 0.5044, 0.3403, 0.6015], ["N", 0.673, 0.6709, 0.6012], ["N", 0.8393, 0.0018, 0.6011], ["N", 0.6695, 0.1722, 0.6018], ["N", 0.836, 0.4973, 0.6023], ["N", 0.0044, 0.8337, 0.6004], ["N", 0.0028, 0.3349, 0.6013], ["Ga", 0.166, 0.6659, 0.5589], ["Ga", 0.3309, 0.0003, 0.5576], ["Ga", 0.1664, 0.1672, 0.5586], ["Ga", 0.3337, 0.4994, 0.5591], ["Ga", 0.5004, 0.8312, 0.5576], ["Ga", 0.5013, 0.3351, 0.5589], ["Ga", 0.6676, 0.6667, 0.5587], ["Ga", 0.8346, 0.9999, 0.5586], ["Ga", 0.6695, 0.1704, 0.5579], ["Ga", 0.8341, 0.4995, 0.5593], ["Ga", 0.0, 0.8333, 0.5582], ["Ga", 0.0014, 0.3347, 0.5588], ["N", 0.0, 0.5, 0.5442], ["N", 0.1667, 0.8333, 0.5442], ["N", 0.0, 0.0, 0.5442], ["N", 0.1667, 0.3333, 0.5442], ["N", 0.3333, 0.6667, 0.5442], ["N", 0.3333, 0.1667, 0.5442], ["N", 0.5, 0.5, 0.5442], ["N", 0.6667, 0.8333, 0.5442], ["N", 0.5, 0.0, 0.5442], ["N", 0.6667, 0.3333, 0.5442], ["N", 0.8333, 0.6667, 0.5442], ["N", 0.8333, 0.1667, 0.5442], ["Ga", 0.0, 0.5, 0.5012], ["Ga", 0.1667, 0.8333, 0.5012], ["Ga", 0.0, 0.0, 0.5012], ["Ga", 0.1667, 0.3333, 0.5012], ["Ga", 0.3333, 0.6667, 0.5012], ["Ga", 0.3333, 0.1667, 0.5012], ["Ga", 0.5, 0.5, 0.5012], ["Ga", 0.6667, 0.8333, 0.5012], ["Ga", 0.5, 0.0, 0.5012], ["Ga", 0.6667, 0.3333, 0.5012], ["Ga", 0.8333, 0.6667, 0.5012], ["Ga", 0.8333, 0.1667, 0.5012], ["N", 0.1667, 0.6667, 0.4872], ["N", 0.3333, 1.0, 0.4872], ["N", 0.1667, 0.1667, 0.4872], ["N", 0.3333, 0.5, 0.4872], ["N", 0.5, 0.8333, 0.4872], ["N", 0.5, 0.3333, 0.4872], ["N", 0.6667, 0.6667, 0.4872], ["N", 0.8333, 1.0, 0.4872], ["N", 0.6667, 0.1667, 0.4872], ["N", 0.8333, 0.5, 0.4872], ["N", 0.0, 0.8333, 0.4872], ["N", 1.0, 0.3333, 0.4872], ["Ga", 0.1667, 0.6667, 0.4443], ["Ga", 0.3333, 1.0, 0.4443], ["Ga", 0.1667, 0.1667, 0.4443], ["Ga", 0.3333, 0.5, 0.4443], ["Ga", 0.5, 0.8333, 0.4443], ["Ga", 0.5, 0.3333, 0.4443], ["Ga", 0.6667, 0.6667, 0.4443], ["Ga", 0.8333, 1.0, 0.4443], ["Ga", 0.6667, 0.1667, 0.4443], ["Ga", 0.8333, 0.5, 0.4443], ["Ga", 0.0, 0.8333, 0.4443], ["Ga", 1.0, 0.3333, 0.4443], ["N", 0.0, 0.5, 0.4303], ["N", 0.1667, 0.8333, 0.4303], ["N", 0.0, 0.0, 0.4303], ["N", 0.1667, 0.3333, 0.4303], ["N", 0.3333, 0.6667, 0.4303], ["N", 0.3333, 0.1667, 0.4303], ["N", 0.5, 0.5, 0.4303], ["N", 0.6667, 0.8333, 0.4303], ["N", 0.5, 0.0, 0.4303], ["N", 0.6667, 0.3333, 0.4303], ["N", 0.8333, 0.6667, 0.4303], ["N", 0.8333, 0.1667, 0.4303], ["Ga", 0.0, 0.5, 0.3874], ["Ga", 0.1667, 0.8333, 0.3874], ["Ga", 0.0, 0.0, 0.3874], ["Ga", 0.1667, 0.3333, 0.3874], ["Ga", 0.3333, 0.6667, 0.3874], ["Ga", 0.3333, 0.1667, 0.3874], ["Ga", 0.5, 0.5, 0.3874], ["Ga", 0.6667, 0.8333, 0.3874], ["Ga", 0.5, 0.0, 0.3874], ["Ga", 0.6667, 0.3333, 0.3874], ["Ga", 0.8333, 0.6667, 0.3874], ["Ga", 0.8333, 0.1667, 0.3874], ["N", 0.1667, 0.6667, 0.3733], ["N", 0.3333, 1.0, 0.3733], ["N", 0.1667, 0.1667, 0.3733], ["N", 0.3333, 0.5, 0.3733], ["N", 0.5, 0.8333, 0.3733], ["N", 0.5, 0.3333, 0.3733], ["N", 0.6667, 0.6667, 0.3733], ["N", 0.8333, 1.0, 0.3733], ["N", 0.6667, 0.1667, 0.3733], ["N", 0.8333, 0.5, 0.3733], ["N", 0.0, 0.8333, 0.3733], ["N", 1.0, 0.3333, 0.3733], ["H", 0.3333, 1.0, 0.351], ["H", 0.1667, 0.1667, 0.351], ["H", 0.3333, 0.5, 0.351], ["H", 0.5, 0.8333, 0.351], ["H", 0.6667, 0.6667, 0.351], ["H", 0.6667, 0.1667, 0.351], ["H", 0.8333, 0.5, 0.351], ["H", 0.0, 0.8333, 0.351], ["H", 1.0, 0.3333, 0.351], ["Ga", 0.9988, 0.4966, 0.0002], ["Ga", 0.1576, 0.8289, 0.9992], ["Ga", 0.996, 0.9953, 0.9978], ["Ga", 0.1666, 0.3254, 0.9978], ["Ga", 0.3244, 0.6616, 0.9982], ["Ga", 0.3412, 0.1692, 0.9991], ["Ga", 0.4944, 0.5032, 0.0007], ["Ga", 0.6603, 0.832, 0.9984], ["Ga", 0.492, 0.9938, 0.9992], ["Ga", 0.6659, 0.3308, 0.009], ["Ga", 0.8257, 0.6645, 0.9997], ["Ga", 0.836, 0.1695, 0.9988], ["N", 0.1627, 0.6657, 0.0141], ["N", 0.3285, 0.997, 0.0134], ["N", 0.1674, 0.1606, 0.0127], ["N", 0.3253, 0.4962, 0.0138], ["N", 0.4937, 0.8282, 0.0133], ["N", 0.5014, 0.3379, 0.015], ["N", 0.6623, 0.6684, 0.0142], ["N", 0.8303, 0.9984, 0.0126], ["N", 0.6624, 0.1611, 0.0141], ["N", 0.8326, 0.5, 0.0145], ["N", 0.993, 0.8296, 0.0139], ["N", 0.0025, 0.3314, 0.0138], ["Ga", 0.1671, 0.6673, 0.0565], ["Ga", 0.3323, 0.9992, 0.0563], ["Ga", 0.1662, 0.1657, 0.0559], ["Ga", 0.331, 0.4996, 0.0564], ["Ga", 0.499, 0.8318, 0.0562], ["Ga", 0.4979, 0.334, 0.058], ["Ga", 0.6664, 0.6677, 0.0567], ["Ga", 0.8332, 0.9992, 0.0558], ["Ga", 0.6663, 0.1632, 0.0576], ["Ga", 0.8358, 0.5027, 0.0578], ["Ga", 0.9997, 0.8337, 0.0564], ["Ga", 0.0012, 0.333, 0.0564], ["N", 0.0, 0.5, 0.071], ["N", 0.1667, 0.8333, 0.071], ["N", 0.0, 0.0, 0.071], ["N", 0.1667, 0.3333, 0.071], ["N", 0.3333, 0.6667, 0.071], ["N", 0.3333, 0.1667, 0.071], ["N", 0.5, 0.5, 0.071], ["N", 0.6667, 0.8333, 0.071], ["N", 0.5, 0.0, 0.071], ["N", 0.6667, 0.3333, 0.071], ["N", 0.8333, 0.6667, 0.071], ["N", 0.8333, 0.1667, 0.071], ["Ga", 0.0, 0.5, 0.1139], ["Ga", 0.1667, 0.8333, 0.1139], ["Ga", 0.0, 0.0, 0.1139], ["Ga", 0.1667, 0.3333, 0.1139], ["Ga", 0.3333, 0.6667, 0.1139], ["Ga", 0.3333, 0.1667, 0.1139], ["Ga", 0.5, 0.5, 0.1139], ["Ga", 0.6667, 0.8333, 0.1139], ["Ga", 0.5, 0.0, 0.1139], ["Ga", 0.6667, 0.3333, 0.1139], ["Ga", 0.8333, 0.6667, 0.1139], ["Ga", 0.8333, 0.1667, 0.1139], ["N", 0.1667, 0.6667, 0.1279], ["N", 0.3333, 1.0, 0.1279], ["N", 0.1667, 0.1667, 0.1279], ["N", 0.3333, 0.5, 0.1279], ["N", 0.5, 0.8333, 0.1279], ["N", 0.5, 0.3333, 0.1279], ["N", 0.6667, 0.6667, 0.1279], ["N", 0.8333, 1.0, 0.1279], ["N", 0.6667, 0.1667, 0.1279], ["N", 0.8333, 0.5, 0.1279], ["N", 0.0, 0.8333, 0.1279], ["N", 1.0, 0.3333, 0.1279], ["Ga", 0.1667, 0.6667, 0.1708], ["Ga", 0.3333, 1.0, 0.1708], ["Ga", 0.1667, 0.1667, 0.1708], ["Ga", 0.3333, 0.5, 0.1708], ["Ga", 0.5, 0.8333, 0.1708], ["Ga", 0.5, 0.3333, 0.1708], ["Ga", 0.6667, 0.6667, 0.1708], ["Ga", 0.8333, 1.0, 0.1708], ["Ga", 0.6667, 0.1667, 0.1708], ["Ga", 0.8333, 0.5, 0.1708], ["Ga", 0.0, 0.8333, 0.1708], ["Ga", 1.0, 0.3333, 0.1708], ["N", 0.0, 0.5, 0.1849], ["N", 0.1667, 0.8333, 0.1849], ["N", 0.0, 0.0, 0.1849], ["N", 0.1667, 0.3333, 0.1849], ["N", 0.3333, 0.6667, 0.1849], ["N", 0.3333, 0.1667, 0.1849], ["N", 0.5, 0.5, 0.1849], ["N", 0.6667, 0.8333, 0.1849], ["N", 0.5, 0.0, 0.1849], ["N", 0.6667, 0.3333, 0.1849], ["N", 0.8333, 0.6667, 0.1849], ["N", 0.8333, 0.1667, 0.1849], ["Ga", 0.0, 0.5, 0.2278], ["Ga", 0.1667, 0.8333, 0.2278], ["Ga", 0.0, 0.0, 0.2278], ["Ga", 0.1667, 0.3333, 0.2278], ["Ga", 0.3333, 0.6667, 0.2278], ["Ga", 0.3333, 0.1667, 0.2278], ["Ga", 0.5, 0.5, 0.2278], ["Ga", 0.6667, 0.8333, 0.2278], ["Ga", 0.5, 0.0, 0.2278], ["Ga", 0.6667, 0.3333, 0.2278], ["Ga", 0.8333, 0.6667, 0.2278], ["Ga", 0.8333, 0.1667, 0.2278], ["N", 0.1667, 0.6667, 0.2418], ["N", 0.3333, 1.0, 0.2418], ["N", 0.1667, 0.1667, 0.2418], ["N", 0.3333, 0.5, 0.2418], ["N", 0.5, 0.8333, 0.2418], ["N", 0.5, 0.3333, 0.2418], ["N", 0.6667, 0.6667, 0.2418], ["N", 0.8333, 1.0, 0.2418], ["N", 0.6667, 0.1667, 0.2418], ["N", 0.8333, 0.5, 0.2418], ["N", 0.0, 0.8333, 0.2418], ["N", 1.0, 0.3333, 0.2418], ["H", 0.3333, 1.0, 0.2642], ["H", 0.1667, 0.1667, 0.2642], ["H", 0.3333, 0.5, 0.2642], ["H", 0.5, 0.8333, 0.2642], ["H", 0.6667, 0.6667, 0.2642], ["H", 0.6667, 0.1667, 0.2642], ["H", 0.8333, 0.5, 0.2642], ["H", 0.0, 0.8333, 0.2642], ["H", 1.0, 0.3333, 0.2642], ["O", 0.7894, 0.1568, 0.8477], ["O", 0.3489, 0.1889, 0.8383], ["Dy", 0.7634, 0.9707, 0.7456], ["Dy", 0.7427, 0.239, 0.6859], ["O", 0.9414, 0.9764, 0.839], ["Dy", 0.5208, 0.3961, 0.808], ["O", 0.4822, 0.5078, 0.9611], ["Ho", 0.7753, 0.5398, 0.7462], ["O", 0.7639, 0.458, 0.9086], ["O", 0.781, 0.9735, 0.8996], ["O", 0.8843, 0.7165, 0.7161], ["Ho", 0.2508, 0.2485, 0.7434], ["O", 0.0841, 0.0688, 0.716], ["O", 0.8753, 0.1724, 0.7169], ["O", 0.1772, 0.8398, 0.6555], ["O", 0.831, 0.185, 0.9595], ["O", 0.0249, 0.9963, 0.6558], ["O", 0.347, 0.1864, 0.655], ["O", 0.1358, 0.8147, 0.9591], ["Ho", 0.2058, 0.4532, 0.8011], ["O", 0.4915, 0.0072, 0.8345], ["O", 0.2549, 0.9619, 0.8989], ["O", 0.9003, 0.935, 0.7754], ["O", 0.438, 0.2924, 0.9006], ["O", 0.4841, 0.98, 0.9591], ["Dy", 0.0193, 0.6726, 0.6829], ["O", 0.445, 0.8061, 0.8979], ["Dy", 0.4305, 0.118, 0.8754], ["Dy", 0.995, 0.6274, 0.8138], ["Ho", 0.3042, 0.844, 0.9316], ["O", 0.8679, 0.6957, 0.8398], ["O", 0.0247, 0.6991, 0.7688], ["O", 0.0755, 0.2779, 0.7712], ["Dy", 0.2117, 0.0178, 0.6832], ["O", 0.8582, 0.6679, 0.6548], ["O", 0.6449, 0.8069, 0.714], ["O", 0.5651, 0.0472, 0.7014], ["Ho", 0.6741, 0.0339, 0.9351], ["Ho", 0.9374, 0.3441, 0.7476], ["O", 0.134, 0.129, 0.8899], ["O", 0.6178, 0.7829, 0.7724], ["Ho", 0.474, 0.6087, 0.7425], ["Ho", 0.7101, 0.5641, 0.8718], ["O", 0.602, 0.8108, 0.8319], ["Dy", 0.9928, 0.1443, 0.6794], ["Dy", 0.1952, 0.1279, 0.9353], ["O", 0.5296, 0.531, 0.6568], ["O", 0.9762, 0.321, 0.8964], ["Dy", 0.9574, 0.6312, 0.9324], ["Ho", 0.7881, 0.3102, 0.8816], ["Dy", 0.3172, 0.3416, 0.869], ["Ho", 0.5734, 0.4126, 0.9358], ["Ho", 0.3255, 0.024, 0.8065], ["Ho", 0.2235, 0.7227, 0.7452], ["Ho", 0.4968, 0.8519, 0.7953], ["Ho", 0.2151, 0.5129, 0.6847], ["Dy", 0.5198, 0.1221, 0.7435], ["O", 0.1423, 0.2903, 0.8362], ["Ho", 0.2579, 0.6417, 0.8731], ["O", 0.5303, 0.2207, 0.7873], ["Dy", 0.0583, 0.112, 0.8029], ["O", 0.167, 0.2992, 0.9573], ["O", 0.6484, 0.331, 0.659], ["O", 0.6476, 0.8332, 0.9567], ["O", 0.6748, 0.0685, 0.7737], ["O", 0.3723, 0.4158, 0.7784], ["O", 0.6943, 0.3685, 0.8454], ["O", 0.3037, 0.6504, 0.9576], ["O", 0.3458, 0.6829, 0.6556], ["O", 0.8942, 0.4064, 0.7905], ["O", 0.1362, 0.6409, 0.9076], ["Dy", 0.715, 0.6964, 0.6828], ["O", 0.0652, 0.5253, 0.7199], ["O", 0.9865, 0.4891, 0.9606], ["O", 0.5113, 0.5, 0.8476], ["O", 0.3626, 0.6919, 0.7154], ["O", 0.6712, 0.8401, 0.6556], ["O", 0.8004, 0.6465, 0.9598], ["O", 0.1552, 0.3262, 0.6569], ["O", 0.2922, 0.4967, 0.8985], ["O", 0.9942, 0.9828, 0.9571], ["O", 0.7366, 0.3318, 0.7306], ["Ho", 0.5119, 0.8429, 0.6839], ["O", 0.39, 0.2034, 0.96], ["Ho", 0.6172, 0.9485, 0.8655], ["Ho", 0.7108, 0.2254, 0.8105], ["O", 0.3125, 0.4138, 0.7121], ["O", 0.6125, 0.121, 0.8972], ["O", 0.1947, 0.07, 0.7767], ["O", 0.8299, 0.1586, 0.6546], ["Ho", 0.8155, 0.8265, 0.93], ["Dy", 0.9631, 0.1463, 0.871], ["Dy", 0.0406, 0.8864, 0.7462], ["O", 0.0202, 0.501, 0.6585], ["O", 0.3838, 0.1839, 0.7191], ["O", 0.6266, 0.6167, 0.9104], ["O", 0.1517, 0.5744, 0.8317], ["O", 0.3259, 0.6483, 0.7767], ["Ho", 0.108, 0.4304, 0.9331], ["O", 0.9184, 0.7599, 0.8992], ["Ho", 0.7593, 0.7798, 0.8094], ["O", 0.1596, 0.8494, 0.8309], ["Ho", 0.479, 0.3569, 0.685], ["Ho", 0.0562, 0.8947, 0.8657], ["Ho", 0.4659, 0.6472, 0.9297], ["O", 0.3725, 0.9258, 0.7685], ["O", 0.7032, 0.5749, 0.7871], ["O", 0.1755, 0.8488, 0.7154], ["O", 0.6047, 0.525, 0.7192]]}, "definitions": "The barrier for holes is the channel's valence edge less the insulator's, and that for electrons is the insulator's conduction edge less the channel's. By our own rule, the glass's valence edge passes over one filled level for every 20 anions, which in oxides usually puts it 0.2 to 0.7 eV under the highest, and with nitrogen can put it further. Its conduction edge passes over up to as many empty levels that are spread over fewer than ten atoms.", "run_times": ["r²SCAN and HSE06 on the channel's crystal in our DFT code (4 atoms): 11 s on 16 vCPUs (Intel Xeon).", "melt, quench and vibrations of the glass with PET-MAD, 6 runs (100 atoms): 1,720 to 2,027 s each on 4 vCPUs (AMD EPYC).", "r²SCAN relaxation of the glass in our DFT code, 6 runs (100 atoms): 150 to 408 s each on 16 vCPUs (Intel Xeon).", "levels of the glass in our DFT code, once with HSE06 and twice with dielectric-dependent PBE0, 6 runs (100 atoms): 287 to 446 s each on 16 vCPUs (Intel Xeon).", "melt and quench of the insulator on the channel with PET-MAD, 10 runs (277 atoms): 789 to 1,380 s each on 16 vCPUs (AMD EPYC, Intel Xeon).", "r²SCAN relaxation of the stack in our DFT code, 10 runs (367 atoms): 320 to 744 s each on 16 vCPUs (AMD EPYC, Intel Xeon)."]}